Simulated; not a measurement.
{"formula": "Na2CuMgBr5", "space_group": "Cmc2_1", "property": "spin–orbit splittings at the band edges", "method": {"name": "r²SCAN with spin–orbit coupling", "program": "dft", "known_error": "In our tests on 11 semiconductors with no atom heavier than tellurium, r²SCAN's split-off energies were typically 5% under the measured ones (in Carrier and Wei, arXiv:cond-mat/0403409), while its gaps are usually too narrow, and its spin splittings have had only one test against measurement (Sakano et al., arXiv:1205.3005)."}, "notes": ["The bands, and so the gap, were made self-consistent with spin–orbit coupling, with no atom moved.", "Coordinates of k are in the reciprocal axes of the conventional cell.", "The remaining notes are on the crystal's structure and ground state.", "r²SCAN binds monovalent Cu in halides too weakly against divalent Cu and the metal, by 0.3 to 0.5 eV for each Cu atom in our tests against measurement. So it makes the real CuCl, CuBr and CuI unstable, and halides with less Cu too stable.", "r²SCAN+rVV10 puts Cu's and Ag's filled d levels too high, so such a compound's gap is typically 1 to 2 eV too narrow, and can close."], "structure": {"cell": {"a": 3.95, "b": 17.254, "c": 13.154}, "sites": [["Na", "4a", 0, 0.0966, 0], ["Na", "4a", 0, 0.1233, 0.3381], ["Cu", "4a", 0, 0.4423, 0.2353], ["Mg", "4a", 0, 0.2137, 0.6379], ["Br", "4a", 0, 0.0591, 0.6289], ["Br", "4a", 0, 0.2794, 0.9979], ["Br", "4a", 0, 0.2947, 0.2783], ["Br", "4a", 0, 0.3649, 0.6589], ["Br", "4a", 0, 0.4978, 0.8965]], "relaxed_in": "r²SCAN+rVV10", "starting_structure": "a calculated one from the Alexandria database"}, "values": {"r²SCAN_gap_without_the_coupling_eV": 2.3, "r²SCAN_gap_with_the_coupling_eV": 2.29, "valence_top_at": "near k = (0.01, 0, 0)", "conduction_bottom_at": "Γ", "valence_spin_splitting_meV": 7, "valence_spin_splitting_coefficient_α_eV_Å": 0.17, "conduction_spin_splitting_meV": 0, "conduction_spin_splitting_coefficient_α_eV_Å": "under 0.05"}, "ground_state": {"method": "r²SCAN+rVV10", "program": "dft", "energy_above_hull_meV_per_atom": 43, "magnetic_order": "none"}, "notes_on_the_results": {"notes": ["Without the coupling, neither edge is a threefold level that lies clear of the other bands, so no split-off energy is given.", "Spins at the valence edge: the band's two branches lie 7.4 meV apart. The edge lies 0.022 Å⁻¹ from Γ, where time reversal makes them meet, and 2.0 meV higher than the band there. Near Γ they part by 2αk, with a linear coefficient α of 0.17 eV Å along [1 0 0] and next to nothing across it. The spins keep mostly to one axis, along [0 1 0]. Their component along it makes up 100% of their squared length, with each direction of k weighted by its splitting squared. Rashba's pattern makes up 52% of the spins' squared length, with the same weights.", "Spins at the conduction edge: the band's two branches lie within 1 meV of each other. Near Γ they have no splitting that is linear in k, or one with a coefficient under 0.05 eV Å."]}, "run_times": {"this_property": ["r²SCAN single point (18 atoms, 24 k-points): 10 s on 4 vCPUs (Intel Xeon).", "r²SCAN single point (18 atoms, 120 k-points): 12 s on 16 vCPUs (Intel Xeon).", "r²SCAN single point with band energies (18 atoms, 24 k-points, bands at 48 k-points): 23 s on 16 vCPUs (Intel Xeon).", "r²SCAN single point with band energies (18 atoms, 24 k-points, bands at 4 k-points): 12 s on 4 vCPUs (Intel Xeon).", "r²SCAN+SOC single point with band energies (18 atoms, 24 k-points, with a search for the band edges over many further k-points): 2.5 min on 16 vCPUs (Intel Xeon).", "Together these used 50 vCPU-minutes."]}}